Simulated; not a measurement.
{"formula": "LiBaCuF6", "space_group": "P312", "property": "refractive index and optical absorption", "method": {"name": "r²SCAN by independent particles, moved to HSE06's gap, without excitons, local fields, phonons or spin–orbit coupling", "program": "dft", "known_error": "We have no test on magnets, and in our tests on 54 other crystals with direct gaps over 1.2 eV, it missed the refractive index measured below the gap by 3% on average."}, "notes": ["In a magnet one shift for all transitions is crude, and those within an ion's own shell, which colour many such crystals, are missing.", "The onsets share the error of HSE06's gap. In our tests on 44 magnetic insulators of 3d metals, HSE06 missed the measured gap, mostly an edge of absorption, by 0.7 eV on average, and was usually too wide.", "The remaining notes are on the crystal's structure and ground state.", "r²SCAN can choose the wrong magnetic order, or give one to a crystal that really has none."], "caution": "Some of these results are doubtful; see the notes after them.", "structure": {"cell": {"a": 5.191, "c": 5.552}, "sites": [["Li", "1a", 0, 0, 0], ["Ba", "1d", "1/3", "2/3", 0.5], ["Cu", "1e", "2/3", "1/3", 0], ["F", "6l", 0.3519, 0.0559, 0.1965]], "relaxed_in": "r²SCAN", "starting_structure": "a calculated one from the Alexandria database"}, "values": {"refractive_index_at_long_wavelengths": 1.55, "electronic_permittivity": 2.39, "refractive_index_at_589_nm": 1.57, "refractive_index_at_589_nm_by_polarisation": {"across c": 1.57, "along c": 1.58}, "birefringence_at_long_wavelengths": 0.007, "birefringence_at_589_nm": 0.007, "abbe_number": 27, "onset_of_direct_absorption_at_1_per_μm_eV": 4.21, "onset_above_band_gap_eV": 0.06, "onset_of_direct_absorption_at_10_per_μm_eV": 4.75, "direct_absorption_at_589_nm_per_μm": 0, "efficiency_of_an_ideal_solar_cell_0.5_μm_thick_by_direct_absorption_percent": 0.0}, "ground_state": {"method": "r²SCAN", "program": "dft", "energy_above_hull_meV_per_atom": 21, "magnetic_order": "antiferromagnetic"}, "notes_on_the_results": {"notes": ["Every transition is moved up by 1.99 eV, which makes the least direct gap 4.20 eV, as in HSE06. The band gap in HSE06 is 4.15 eV, and without phonons nothing is absorbed between the two.", "The transition across r²SCAN's least direct gap is forbidden or nearly so: its Kane energy 2|p|²/m is under 0.01 eV. No transition at that point up to 3.0 eV higher has a mean Kane energy of 1 eV.", "The polarisations' onsets lie close together: their spread, from where one reaches 1 per μm to where all do, is 0.04 eV.", "Up to 11 eV, the mean ε₂, smoothed by 0.1 eV, has peaks of 0.28 at 4.3 eV, 2.3 at 5.4 eV and 4.6 at 6.8 eV.", "The order of its spins splits polarisations that the given structure makes alike, so the spread of the onsets is unsure, and the birefringence may owe something to that order.", "The remaining notes are on the crystal's structure and ground state.", "Without a U, the gap in r²SCAN of a compound with moments on an open d shell can be several times too narrow."]}, "run_times": {"this_property": ["HSE06 single point with band energies (18 atoms, 32 k-points, bands at 5 k-points, spin-polarised): 83 s on 16 vCPUs (AMD EPYC).", "r²SCAN single point with independent-particle optics (18 atoms, 224 k-points, 140 bands, k·p interpolation between the k-points, spin-polarised): 2.3 min on 16 vCPUs (AMD EPYC).", "r²SCAN single point with independent-particle optics (18 atoms, 224 k-points, 1 k-point for the optics, 37 empty bands, spin-polarised): 1.7 min on 16 vCPUs (AMD EPYC).", "Together these used 86 vCPU-minutes."]}}